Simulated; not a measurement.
{"series": "Zr on Mg in MgZnO₂", "what_changes": "the dopant's concentration, and with it the shape of its ordered array", "about": "These values are gathered from the members' own records, and the series may have further members that aren't given here. A pair of members is compared in the methods that have both. The methods disagree on it if two put it in opposite orders, each by more than any stated margin, and it's otherwise too close to tell if one is within that margin. Signs are counted likewise. A percentage is null where the mean size is within the margin. Agreement between methods doesn't show that they're right.", "quantities": [{"quantity": "free electrons for each dopant, with holes negative", "methods_and_checks": ["Plane-wave PAW calculations in VASP 6.6.1 (our patched build) of ordered supercells with the undoped lattice, on r²SCAN's structures (with rVV10 in a layered host), with no spin–orbit coupling. Our own script unfolds their bands onto the host's."], "members": [{"member": "3.12% of the Mg sites (6.6×10²⁰ cm⁻³)", "r²SCAN": 2.0, "TASK": 2.0, "LAK": 2.0}, {"member": "6.25% of the Mg sites (1.3×10²¹ cm⁻³)", "HSE06": 2.0, "r²SCAN": 2.0, "TASK": 2.0, "LAK": 2.0}, {"member": "12.5% of the Mg sites (2.6×10²¹ cm⁻³)", "note": "Here the host is distorted throughout the cell, which changes its bands too. Another site or form lies close, and the other methods might prefer it. In HSE06, r²SCAN, TASK and LAK a band edge isn't well defined.", "HSE06": 0.0, "r²SCAN": 0.0, "TASK": 0.0, "LAK": 0.0}], "agreement": {"margin": 0.15, "all methods": {"on_each_member's_sign": {"agree": 2, "disagree": 0, "too_close_to_tell": 1}, "on_each_pair's_order": {"agree": 2, "disagree": 0, "too_close_to_tell": 1}}, "TASK against r²SCAN": {"on_each_member's_sign": {"agree": 2, "disagree": 0, "too_close_to_tell": 1}, "on_each_pair's_order": {"agree": 2, "disagree": 0, "too_close_to_tell": 1}, "mean_difference": 0.0, "mean_absolute_difference_as_percent_of_the_mean_size": 0.0, "mean_absolute_difference_in_changes_between_members_as_percent_of_their_mean_size": 0.0}, "LAK against r²SCAN": {"on_each_member's_sign": {"agree": 2, "disagree": 0, "too_close_to_tell": 1}, "on_each_pair's_order": {"agree": 2, "disagree": 0, "too_close_to_tell": 1}, "mean_difference": 0.0, "mean_absolute_difference_as_percent_of_the_mean_size": 0.0, "mean_absolute_difference_in_changes_between_members_as_percent_of_their_mean_size": 0.0}, "HSE06 against r²SCAN": {"on_each_member's_sign": {"agree": 1, "disagree": 0, "too_close_to_tell": 1}, "on_each_pair's_order": {"agree": 1, "disagree": 0}, "mean_difference": 0.0, "mean_absolute_difference_as_percent_of_the_mean_size": 0.0, "mean_absolute_difference_in_changes_between_members_as_percent_of_their_mean_size": 0.0}}}, {"quantity": "the change in the gap between the host's band edges, at the undoped lattice, in eV", "methods_and_checks": ["Plane-wave PAW calculations in VASP 6.6.1 (our patched build) of ordered supercells with the undoped lattice, on r²SCAN's structures (with rVV10 in a layered host), with no spin–orbit coupling. Our own script unfolds their bands onto the host's. None of these functionals has the carriers' dynamical screening, which narrows a real doped crystal's gap, and only the hybrid has part of their exchange. The gap's narrowing by carriers missed our check: for Si in β-Ga₂O₃ and Zn in GaAs, HSE06 gave only about 12% of that inferred from measurements, and the meta-GGAs about 5%. For 11 isovalent dopants in tetrahedral hosts and In₂O₃, HSE06's change of gap, with the lattice free, always had the measured sign, and a median error of 0.02 eV, or 18% (15 to 34% in the meta-GGAs). It missed our check on the differences between one host's dopants. The array's shape matters. For 147 dopants in two shapes of cell, scaled to one concentration, r²SCAN's change of gap differed by a median of 0.012 eV (28% of it), and for one in ten by over 0.04 eV, or more than its own size. The edges are the host's own, at Γ and at Γ, and each is the mean of any states that the dopant splits, at one k-point of the cell. Its own states, a split-off one or another valley may lie further into the gap."], "members": [{"member": "3.12% of the Mg sites (6.6×10²⁰ cm⁻³)", "r²SCAN": -0.067, "TASK": -0.143, "LAK": -0.056}, {"member": "6.25% of the Mg sites (1.3×10²¹ cm⁻³)", "HSE06": -0.279, "r²SCAN": -0.049, "TASK": -0.177, "LAK": -0.025}, {"member": "12.5% of the Mg sites (2.6×10²¹ cm⁻³)", "note": "Here the host is distorted throughout the cell, which changes its bands too. Another site or form lies close, and the other methods might prefer it. In HSE06, r²SCAN, TASK and LAK a band edge isn't well defined."}], "agreement": {"margin": 0.01, "all methods": {"on_each_member's_sign": {"agree": 2, "disagree": 0}, "on_each_pair's_order": {"agree": 0, "disagree": 1}}, "TASK against r²SCAN": {"on_each_member's_sign": {"agree": 2, "disagree": 0}, "on_each_pair's_order": {"agree": 0, "disagree": 1}, "mean_difference": -0.102, "mean_absolute_difference_as_percent_of_the_mean_size": 175.9, "mean_absolute_difference_in_changes_between_members_as_percent_of_their_mean_size": 288.9}, "LAK against r²SCAN": {"on_each_member's_sign": {"agree": 2, "disagree": 0}, "on_each_pair's_order": {"agree": 1, "disagree": 0}, "mean_difference": 0.0175, "mean_absolute_difference_as_percent_of_the_mean_size": 30.2, "mean_absolute_difference_in_changes_between_members_as_percent_of_their_mean_size": 72.2}}}, {"quantity": "the change in the gap once the lattice is free, in eV", "methods_and_checks": ["Plane-wave PAW calculations in VASP 6.6.1 (our patched build) of ordered supercells with the undoped lattice, on r²SCAN's structures (with rVV10 in a layered host), with no spin–orbit coupling. Our own script unfolds their bands onto the host's. None of these functionals has the carriers' dynamical screening, which narrows a real doped crystal's gap, and only the hybrid has part of their exchange. The gap's narrowing by carriers missed our check: for Si in β-Ga₂O₃ and Zn in GaAs, HSE06 gave only about 12% of that inferred from measurements, and the meta-GGAs about 5%. For 11 isovalent dopants in tetrahedral hosts and In₂O₃, HSE06's change of gap, with the lattice free, always had the measured sign, and a median error of 0.02 eV, or 18% (15 to 34% in the meta-GGAs). It missed our check on the differences between one host's dopants. The array's shape matters. For 147 dopants in two shapes of cell, scaled to one concentration, r²SCAN's change of gap differed by a median of 0.012 eV (28% of it), and for one in ten by over 0.04 eV, or more than its own size. The edges are the host's own, at Γ and at Γ, and each is the mean of any states that the dopant splits, at one k-point of the cell. Its own states, a split-off one or another valley may lie further into the gap. To that is added the undoped host's change of gap, in r²SCAN, under the strain that would free the doped cell."], "members": [{"member": "3.12% of the Mg sites (6.6×10²⁰ cm⁻³)", "r²SCAN": -0.099, "TASK": -0.174, "LAK": -0.087}, {"member": "6.25% of the Mg sites (1.3×10²¹ cm⁻³)", "HSE06": -0.341, "r²SCAN": -0.111, "TASK": -0.238, "LAK": -0.086}, {"member": "12.5% of the Mg sites (2.6×10²¹ cm⁻³)", "note": "Here the host is distorted throughout the cell, which changes its bands too. Another site or form lies close, and the other methods might prefer it. In HSE06, r²SCAN, TASK and LAK a band edge isn't well defined."}], "agreement": {"margin": 0.01, "all methods": {"on_each_member's_sign": {"agree": 2, "disagree": 0}, "on_each_pair's_order": {"agree": 0, "disagree": 0, "too_close_to_tell": 1}}, "TASK against r²SCAN": {"on_each_member's_sign": {"agree": 2, "disagree": 0}, "on_each_pair's_order": {"agree": 1, "disagree": 0}, "mean_difference": -0.101, "mean_absolute_difference_as_percent_of_the_mean_size": 96.2, "mean_absolute_difference_in_changes_between_members_as_percent_of_their_mean_size": 433.3}, "LAK against r²SCAN": {"on_each_member's_sign": {"agree": 2, "disagree": 0}, "on_each_pair's_order": {"agree": 0, "disagree": 0, "too_close_to_tell": 1}, "mean_difference": 0.0185, "mean_absolute_difference_as_percent_of_the_mean_size": 17.6, "mean_absolute_difference_in_changes_between_members_as_percent_of_their_mean_size": 108.3}}}, {"quantity": "the Fermi level's depth into the conduction band, in eV", "methods_and_checks": ["Plane-wave PAW calculations in VASP 6.6.1 (our patched build) of ordered supercells with the undoped lattice, on r²SCAN's structures (with rVV10 in a layered host), with no spin–orbit coupling. Our own script unfolds their bands onto the host's. The rise of the absorption edge, or of the Fermi level over the valence edge, missed our check: for 10 donors in oxides and GaN, HSE06's was always above the measured one, by a median of 0.24 eV, or 82%, and the meta-GGAs' by 0.23 to 0.29 eV. It had the right order in 39 of the 41 pairs of one lab's samples that differ by over 0.05 eV. Between two shapes of cell, for 120 donors and acceptors in r²SCAN, the dopant's effect on the Fermi level differed by a median of 0.006 eV (2% of its depth), and for one in ten by over 0.04 eV (9%). Its effect on the mass differed by under 4% of the mass for nine in ten."], "members": [{"member": "3.12% of the Mg sites (6.6×10²⁰ cm⁻³)", "r²SCAN": 1.09, "TASK": 1.028, "LAK": 1.076}, {"member": "6.25% of the Mg sites (1.3×10²¹ cm⁻³)", "HSE06": 1.629, "r²SCAN": 1.523, "TASK": 1.457, "LAK": 1.508}], "agreement": {"margin": 0.03, "all methods": {"on_each_member's_sign": {"agree": 2, "disagree": 0}, "on_each_pair's_order": {"agree": 1, "disagree": 0}}, "TASK against r²SCAN": {"on_each_member's_sign": {"agree": 2, "disagree": 0}, "on_each_pair's_order": {"agree": 1, "disagree": 0}, "mean_difference": -0.064, "mean_absolute_difference_as_percent_of_the_mean_size": 4.9, "mean_absolute_difference_in_changes_between_members_as_percent_of_their_mean_size": 0.9}, "LAK against r²SCAN": {"on_each_member's_sign": {"agree": 2, "disagree": 0}, "on_each_pair's_order": {"agree": 1, "disagree": 0}, "mean_difference": -0.0145, "mean_absolute_difference_as_percent_of_the_mean_size": 1.1, "mean_absolute_difference_in_changes_between_members_as_percent_of_their_mean_size": 0.2}}}, {"quantity": "the electrons' optical mass, in free electron masses", "methods_and_checks": ["Plane-wave PAW calculations in VASP 6.6.1 (our patched build) of ordered supercells with the undoped lattice, on r²SCAN's structures (with rVV10 in a layered host), with no spin–orbit coupling. Our own script unfolds their bands onto the host's. The masses missed our check against measured plasma energies: for 10 pairs of host and dopant, HSE06's median error was 32%, and the meta-GGAs' 19 to 34%. In HSE06, Mo in In₂O₃ got no mass, and counts as a miss. P in Ge was within 1%, Sn in In₂O₃ about 10% too light, C in GaAs 45% too heavy, and Nb in SrTiO₃ 65% too light. Two labs' masses for Al in ZnO themselves differ by a factor of 1.8. Between two shapes of cell, for 120 donors and acceptors in r²SCAN, the dopant's effect on the Fermi level differed by a median of 0.006 eV (2% of its depth), and for one in ten by over 0.04 eV (9%). Its effect on the mass differed by under 4% of the mass for nine in ten."], "members": [{"member": "3.12% of the Mg sites (6.6×10²⁰ cm⁻³)", "r²SCAN": 0.507, "TASK": 0.512, "LAK": 0.507}, {"member": "6.25% of the Mg sites (1.3×10²¹ cm⁻³)", "HSE06": 0.56, "r²SCAN": 0.615, "TASK": 0.613, "LAK": 0.613}], "agreement": {"margin": 0.04, "all methods": {"on_each_member's_sign": {"agree": 2, "disagree": 0}, "on_each_pair's_order": {"agree": 1, "disagree": 0}}, "TASK against r²SCAN": {"on_each_member's_sign": {"agree": 2, "disagree": 0}, "on_each_pair's_order": {"agree": 1, "disagree": 0}, "mean_difference": 0.0015, "mean_absolute_difference_as_percent_of_the_mean_size": 0.6, "mean_absolute_difference_in_changes_between_members_as_percent_of_their_mean_size": 6.5}, "LAK against r²SCAN": {"on_each_member's_sign": {"agree": 2, "disagree": 0}, "on_each_pair's_order": {"agree": 1, "disagree": 0}, "mean_difference": -0.001, "mean_absolute_difference_as_percent_of_the_mean_size": 0.2, "mean_absolute_difference_in_changes_between_members_as_percent_of_their_mean_size": 1.9}}}, {"quantity": "the electrons' optical mass over that of the undoped host's rigid bands with as many, less one, in %", "methods_and_checks": ["Plane-wave PAW calculations in VASP 6.6.1 (our patched build) of ordered supercells with the undoped lattice, on r²SCAN's structures (with rVV10 in a layered host), with no spin–orbit coupling. Our own script unfolds their bands onto the host's. Between two shapes of cell, for 120 donors and acceptors in r²SCAN, the dopant's effect on the Fermi level differed by a median of 0.006 eV (2% of its depth), and for one in ten by over 0.04 eV (9%). Its effect on the mass differed by under 4% of the mass for nine in ten."], "members": [{"member": "3.12% of the Mg sites (6.6×10²⁰ cm⁻³)", "r²SCAN": 0.0, "TASK": 0.0, "LAK": 0.0}, {"member": "6.25% of the Mg sites (1.3×10²¹ cm⁻³)", "HSE06": -3.0, "r²SCAN": 2.0, "TASK": 2.0, "LAK": 3.0}], "agreement": {"margin": 8.0, "all methods": {"on_each_member's_sign": {"agree": 0, "disagree": 0, "too_close_to_tell": 2}, "on_each_pair's_order": {"agree": 0, "disagree": 0, "too_close_to_tell": 1}}, "TASK against r²SCAN": {"on_each_member's_sign": {"agree": 0, "disagree": 0, "too_close_to_tell": 2}, "on_each_pair's_order": {"agree": 0, "disagree": 0, "too_close_to_tell": 1}, "mean_difference": 0.0, "mean_absolute_difference_as_percent_of_the_mean_size": null, "mean_absolute_difference_in_changes_between_members_as_percent_of_their_mean_size": null}, "LAK against r²SCAN": {"on_each_member's_sign": {"agree": 0, "disagree": 0, "too_close_to_tell": 2}, "on_each_pair's_order": {"agree": 0, "disagree": 0, "too_close_to_tell": 1}, "mean_difference": 0.5, "mean_absolute_difference_as_percent_of_the_mean_size": null, "mean_absolute_difference_in_changes_between_members_as_percent_of_their_mean_size": null}}}, {"quantity": "the rise of the vertical absorption edge with electrons, at the undoped lattice, in eV", "methods_and_checks": ["Plane-wave PAW calculations in VASP 6.6.1 (our patched build) of ordered supercells with the undoped lattice, on r²SCAN's structures (with rVV10 in a layered host), with no spin–orbit coupling. Our own script unfolds their bands onto the host's. None of these functionals has the carriers' dynamical screening, which narrows a real doped crystal's gap, and only the hybrid has part of their exchange. The rise of the absorption edge, or of the Fermi level over the valence edge, missed our check: for 10 donors in oxides and GaN, HSE06's was always above the measured one, by a median of 0.24 eV, or 82%, and the meta-GGAs' by 0.23 to 0.29 eV. It had the right order in 39 of the 41 pairs of one lab's samples that differ by over 0.05 eV."], "members": [{"member": "3.12% of the Mg sites (6.6×10²⁰ cm⁻³)", "r²SCAN": 1.033, "TASK": 0.893, "LAK": 1.028}, {"member": "6.25% of the Mg sites (1.3×10²¹ cm⁻³)", "HSE06": 1.371, "r²SCAN": 1.49, "TASK": 1.294, "LAK": 1.496}], "agreement": {"margin": 0.03, "all methods": {"on_each_member's_sign": {"agree": 2, "disagree": 0}, "on_each_pair's_order": {"agree": 1, "disagree": 0}}, "TASK against r²SCAN": {"on_each_member's_sign": {"agree": 2, "disagree": 0}, "on_each_pair's_order": {"agree": 1, "disagree": 0}, "mean_difference": -0.168, "mean_absolute_difference_as_percent_of_the_mean_size": 13.3, "mean_absolute_difference_in_changes_between_members_as_percent_of_their_mean_size": 12.3}, "LAK against r²SCAN": {"on_each_member's_sign": {"agree": 2, "disagree": 0}, "on_each_pair's_order": {"agree": 1, "disagree": 0}, "mean_difference": 0.0005, "mean_absolute_difference_as_percent_of_the_mean_size": 0.4, "mean_absolute_difference_in_changes_between_members_as_percent_of_their_mean_size": 2.4}}}, {"quantity": "the lattice's mean linear strain over the dopants' density, in Å³", "methods_and_checks": ["r²SCAN in VASP 6.6.1 (our patched build): the stress of an ordered supercell, relaxed at the undoped lattice, over the host's stiffness. Against measured lattices, for 17 dopants in Si, Ge, diamond, GaAs, GaSb and two oxides, the median error in the strain over the dopants' density was 0.25 Å³, or 9%, with every sign right, which passed our check. In those oxides, Nb's in SrTiO₃ was 1% too large, and Sn's in In₂O₃ 37% too small. It has no layered host."], "members": [{"member": "3.12% of the Mg sites (6.6×10²⁰ cm⁻³)", "r²SCAN": 5.66}, {"member": "6.25% of the Mg sites (1.3×10²¹ cm⁻³)", "r²SCAN": 5.47}, {"member": "12.5% of the Mg sites (2.6×10²¹ cm⁻³)", "note": "Here the host is distorted throughout the cell, which changes its bands too. Another site or form lies close, and the other methods might prefer it. In HSE06, r²SCAN, TASK and LAK a band edge isn't well defined.", "r²SCAN": 3.99}]}]}